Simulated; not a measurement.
{"formula": "Mn5Al2SiB2", "space_group": "P4/mbm", "property": "electric field gradients and quadrupole couplings", "method": {"name": "r²SCAN", "program": "dft", "known_error": "In our tests on 74 crystals, none a known magnet or with a U, 83 quadrupole couplings lay typically 10% from the measured ones, but small ones can be far off, and in four salts with nearly degenerate d orbitals Fe's Mössbauer splittings were mostly 1.6 to 3 times too large."}, "notes": ["The gradients are for atoms at rest. Vzz is the tensor's principal value of largest size. A coupling is the size of eQVzz/h, for the isotope's tabulated quadrupole moment Q (Stone, IAEA, INDC(NDS)-0833, 2021). A site's number counts its element's sites in the structure's order.", "The gradients are those of the magnetic state, whose order, uneven filling of the orbitals or slight distortion can give a site a gradient or an asymmetry that the structure's symmetry forbids. Where it makes a site's atoms differ, the largest is given. An NQR line leaves out the hyperfine field of that order, which would split it.", "The remaining notes are on the crystal's structure and ground state.", "r²SCAN can give a metal moments that are too large, or that the real one lacks, and can choose the wrong order."], "caution": "Some of these results are doubtful; see the notes after them.", "values": {"sites": {"Mn1": {"Vzz_1e21_V_per_m2": -6.3, "asymmetry": 0.46, "isotope": "55Mn", "quadrupole_coupling_size_MHz": 50.3, "highest_NQR_line_MHz": 14.5}, "Mn2": {"Vzz_1e21_V_per_m2": -4.58, "asymmetry": 0.63, "isotope": "55Mn", "quadrupole_coupling_size_MHz": 36.5, "highest_NQR_line_MHz": 10.3}, "Al": {"Vzz_1e21_V_per_m2": 0.51, "asymmetry": 0.38, "Vzz_axis": "at right angles to c", "isotope": "27Al", "quadrupole_coupling_size_MHz": 1.8, "highest_NQR_line_MHz": 0.526}, "Si": {"Vzz_1e21_V_per_m2": 1.47, "asymmetry": 0.0}, "B": {"Vzz_1e21_V_per_m2": -0.55, "asymmetry": 0.7, "isotope": "11B", "quadrupole_coupling_size_MHz": 0.541, "highest_NQR_line_MHz": 0.292}}}, "structure": {"cell": {"a": 8.757, "c": 2.789}, "sites": [["Mn", "2c", 0, 0.5, 0.5], ["Mn", "8j", 0.0649, 0.2111, 0.5], ["Al", "4g", 0.1785, 0.6785, 0], ["Si", "2a", 0, 0, 0], ["B", "4g", 0.3724, 0.8724, 0]], "relaxed_in": "r²SCAN", "starting_structure": "a calculated one from the Alexandria database"}, "ground_state": {"method": "r²SCAN", "program": "dft", "energy_above_hull_meV_per_atom": 130, "magnetic_order": "ferromagnetic"}, "notes_on_the_results": {"notes": ["By Löwdin's projections, Al's p orbital along the axis of Vzz holds 0.80 electrons, and the two across it 0.76 each on average. These counts move charge from anions to cations, so they compare only between sites with like neighbours, and to about 0.03 electron. In our tests an imbalance of under 0.2 electron followed the gradient poorly.", "At Mn1, Mn2, Si and B, a coarser mesh of k-points may change the gradient by up to a quarter, or by 0.04 × 10²¹ V/m² where it is small."]}, "run_times": {"this_property": ["r²SCAN single point with electric field gradients, 2 runs (20 atoms, spin-polarised): 41 s (384 k-points) and 2.0 min (864 k-points) on 16 vCPUs (Intel Xeon).", "r²SCAN single point (20 atoms, 384 k-points, spin-polarised): 76 s on 16 vCPUs (Intel Xeon).", "Together these used 63 vCPU-minutes."]}}